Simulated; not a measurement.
{"formula": "Ti3W2O12", "space_group": "Pbcn", "property": "refractive index and optical absorption", "method": {"name": "r²SCAN by independent particles, moved to HSE06's gap, without excitons, local fields, phonons or spin–orbit coupling", "program": "dft", "known_error": "In our tests on 54 crystals with direct gaps over 1.2 eV, it missed the refractive index measured below the gap by 3% on average, while Abbe numbers were about a quarter too high, and absorption near the edge was often only half the measured."}, "notes": ["If p, d or f levels of W form a band edge, spin–orbit coupling mixes them, which can brighten a weak or forbidden transition, though not one that parity forbids, and can shrink the spread between polarisations.", "The onsets share the error of HSE06's gap. In our tests on 25 oxides of early transition metals to which it gave 2 to 4 eV, HSE06 missed the measured gap, mostly an edge of absorption, by 0.4 eV on average, and was usually too wide.", "Coordinates of k are in the reciprocal axes of the conventional cell.", "The remaining notes are on the crystal's structure and ground state.", "The gap in r²SCAN is typically 20 to 30% too narrow, by our tests."], "structure": {"cell": {"a": 12.956, "b": 9.249, "c": 9.326}, "sites": [["Ti", "4c", 0, 0.025, 0.25], ["Ti", "8d", 0.1411, 0.3925, 0.615], ["W", "8d", 0.1208, 0.2481, 0.9677], ["O", "8d", 0.0219, 0.3146, 0.5668], ["O", "8d", 0.0676, 0.1383, 0.1222], ["O", "8d", 0.0915, 0.0895, 0.8415], ["O", "8d", 0.1373, 0.4132, 0.0842], ["O", "8d", 0.1628, 0.3559, 0.8034], ["O", "8d", 0.2459, 0.3146, 0.5052]], "relaxed_in": "r²SCAN", "starting_structure": "a calculated one from the Alexandria database"}, "values": {"refractive_index_at_long_wavelengths": 2.06, "electronic_permittivity": 4.22, "refractive_index_at_589_nm": 2.14, "refractive_index_at_589_nm_by_polarisation": {"along a": 2.13, "along b": 2.15, "along c": 2.15}, "birefringence_at_long_wavelengths": 0.019, "birefringence_at_589_nm": 0.024, "abbe_number": 16, "onset_of_direct_absorption_at_1_per_μm_eV": 3.9, "onset_above_band_gap_eV": 0.18, "onset_of_direct_absorption_at_10_per_μm_eV": 4.36, "direct_absorption_at_589_nm_per_μm": 0, "efficiency_of_an_ideal_solar_cell_0.5_μm_thick_by_direct_absorption_percent": 0.1}, "ground_state": {"method": "r²SCAN", "program": "dft", "energy_above_hull_meV_per_atom": 106, "magnetic_order": "none"}, "notes_on_the_results": {"notes": ["Every transition is moved up by 0.99 eV, which makes the least direct gap 3.85 eV, as in HSE06. The band gap in HSE06 is 3.73 eV, and without phonons nothing is absorbed between the two.", "The transition across r²SCAN's least direct gap, at the zone-boundary point k = (0, 0.5, 0), is weak: its Kane energy 2|p|²/m is 0.10 eV, as a mean over polarisations (0.05 along a, 0.02 along b and 0.24 along c). Several states lie at each end, and the Kane energy is summed over those at one end. The first transition at that point whose mean Kane energy is 1 eV or more lies 0.88 eV higher.", "Some polarisation reaches 1 per μm at 3.87 eV, and at 4.06 eV all of them do, a spread of 0.19 eV. By axis, it is first reached at 4.06 eV along a, 3.94 eV along b and 3.87 eV along c. In between, the strongest absorption falls back to 1.7 per μm, at 3.98 eV.", "Up to 11 eV, the mean ε₂, smoothed by 0.1 eV, has peaks of 8.2 at 5.2 eV and 4.5 at 9.3 eV."]}, "run_times": {"this_property": ["HSE06 single point with band energies (68 atoms, 4 k-points, bands at 6 k-points): 46 s on 32 vCPUs (AMD EPYC).", "r²SCAN single point with independent-particle optics (68 atoms, 3×3×3 k-mesh, 598 bands, k·p interpolation between the k-points): 2.6 min on 16 vCPUs (AMD EPYC).", "r²SCAN single point with independent-particle optics (68 atoms, 3×3×3 k-mesh, 1 k-point for the optics, 212 empty bands): 97 s on 16 vCPUs (AMD EPYC).", "Together these used 93 vCPU-minutes."]}}